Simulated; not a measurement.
{"formula": "TlRa2BiO6", "space_group": "I4/m", "property": "refractive index and optical absorption", "method": {"name": "r²SCAN by independent particles, moved to HSE06's gap, without excitons, local fields, phonons or spin–orbit coupling", "program": "dft"}, "notes": ["Optical spectrum by independent particles, in the DFT code with r²SCAN, without excitons, local fields, phonons or spin–orbit coupling. Every transition is moved up by 0.07 eV, which makes the least direct gap 0.19 eV, as in HSE06. That is also its band gap.", "Coordinates of k are in the reciprocal axes of the conventional cell.", "The remaining notes are on the crystal's structure and ground state.", "Nearly all the compounds of Ra from which the hull is built are copies of like elements' compounds, so a missing competing phase is likelier than usual."], "caution": "Some of these results are doubtful; see the notes after them.", "structure": {"cell": {"a": 6.111, "c": 8.788}, "sites": [["Tl", "2a", 0, 0, 0], ["Ra", "4d", 0, 0.5, 0.25], ["Bi", "2b", 0, 0, 0.5], ["O", "4e", 0, 0, 0.2605], ["O", "8h", 0.2264, 0.2868, 0]], "relaxed_in": "r²SCAN", "starting_structure": "a guess, made by putting other elements into another crystal's structure, with its cell estimated from like compounds, by learned potentials and a fit to DFT's volumes"}, "values": {"refractive_index_at_589_nm": null, "onset_of_direct_absorption_at_1_per_μm_eV": null}, "ground_state": {"method": "r²SCAN", "program": "dft", "energy_above_hull_meV_per_atom": 0, "magnetic_order": "none"}, "notes_on_the_results": {"notes": ["The unshifted direct gap is under 0.15 eV. The dipoles grow as one over that gap, and a shift doesn't shrink them, so the absorption near the edge can be far too high. So none of the figures in these notes is given as a value.", "The transition across r²SCAN's least direct gap, at a point near k = (0, 0, 0.07), is forbidden or nearly so: its Kane energy 2|p|²/m is under 0.01 eV. No transition at that point up to 3.0 eV higher has a mean Kane energy of 1 eV.", "Averaged over polarisations, absorption reaches 1 per μm (10⁴ cm⁻¹) at 0.32 eV, which is 0.14 eV above the band gap of 0.19 eV, and 10 per μm at 1.19 eV. At 589 nm (2.10 eV) it is 13 per μm.", "The polarisations' onsets lie close together: their spread, from where one reaches 1 per μm to where all do, is 0.06 eV.", "Up to 7 eV, the mean ε₂, smoothed by 0.1 eV, has peaks of 5.3 at 0.9 eV and 4.6 at 4.9 eV.", "With the ions held, the mean permittivity is 9.45 in the static limit, for a long-wave index of 3.07 and a birefringence of 0.203. At 589 nm the mean refractive index is 2.24 (2.24 across c and 2.25 along c), with a birefringence of 0.002. That photon's energy lies above the direct gap, so the index there is the real part of a complex one, and can change fast with the wavelength. The mean index doesn't rise from 656 nm to 486, where it is 2.34 and 2.19, so it has no Abbe number.", "Sunlight (AM1.5G) offers 69.0 mA/cm² above the band gap of 0.19 eV, of which a film 500 nm thick on a mirror, with no reflection at its front, absorbs 67.1. With only the radiative loss of a perfect absorber with that gap, the film's efficiency would be 1.2%.", "With Tl and Bi, spin–orbit coupling could lower the edge by anything from almost nothing to about 1.2 eV, and no value from this spectrum is corrected for that. If p, d or f levels of Tl and Bi form a band edge, spin–orbit coupling mixes them, which can brighten a weak or forbidden transition, though not one that parity forbids.", "The remaining notes are on the crystal's structure and ground state.", "The crystal's relaxation began in space group P-1 with 10 atoms in the primitive cell, and ended within 0.03 Å of the higher symmetry of space group I4/m.", "In r²SCAN, a gap as narrow as this crystal's is often half the real one, or less."], "on_the_method": {"known_error": "Our tests don't cover a spectrum that fails its checks."}}, "run_times": {"this_property": ["HSE06 single point with band energies, 2 runs (10 atoms, 5×5×5 k-mesh): 30 s (bands at 9 k-points) and 48 s (bands at 7 k-points) on 16 vCPUs.", "r²SCAN single point with independent-particle optics, 2 runs (10 atoms, 6×6×6 k-mesh): 27 s (1 k-point for the optics, 23 empty bands) and 5.0 min (44 empty bands, k·p interpolation between the k-points) on 16 vCPUs (Intel Xeon).", "Together these used 1.8 vCPU-hours."]}}